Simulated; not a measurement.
{"formula": "MgAlF5·2H2O", "space_group": "Imma", "property": "phonon spectrum", "method": {"name": "harmonic phonons by finite displacements in r²SCAN", "program": "The DFT code for the forces and phonopy 4.13 for the interpolation, with our own scripts for the force constants and sums", "known_error": "In our tests of r²SCAN on insulators without moments, the highest optical frequency at Γ, without any longitudinal shift, was typically 1.3% from the measured one (91 crystals) and the entropy at 298 K 1.2% (62), with nine in ten within about 6 and 4%, but one soft polar mode was 30% too low."}, "notes": ["The force constants are from frozen waves at 5 distinct wavevectors, on a superlattice that is at least 13 Å across.", "The LO–TO splitting is from Born charges and ε∞ found by perturbation theory with r²SCAN.", "The optical frequencies at Γ are without the shift of the longitudinal modes.", "The sums over the modes are given whether or not the crystal survives to each temperature, and leave out anharmonicity and thermal expansion.", "An instability between the calculated wavevectors could be missed, as could a weak one to a uniform strain.", "The Debye temperature is that of a Debye spectrum with the same mean frequency, and can lie far from the usual one, which rests on the sound waves.", "The dispersion's lines are in the reciprocal axes of the conventional cell, and run from Γ up to the wave that doubles the primitive cell. A point with * is interpolated, which is least sure for the lowest branches, and can make a real mode imaginary. At ζ = 0 the longitudinal modes have their shift for that direction.", "Wavevectors q are in the reciprocal axes of the conventional cell. After ≡ comes the shortest equivalent one.", "The remaining notes are on the crystal's structure and ground state.", "The gap in r²SCAN is typically 20 to 30% too narrow, by our tests."], "structure": {"cell": {"a": 7.101, "b": 10.251, "c": 6.545}, "sites": [["Mg", "4a", 0, 0, 0], ["Al", "4c", 0.25, 0.25, 0.25], ["O", "8h", 0, 0.0722, 0.7062], ["H", "16j", 0.1081, 0.0927, 0.6216], ["F", "4e", 0, 0.25, 0.324], ["F", "16j", 0.2044, 0.1259, 0.0625]], "relaxed_in": "r²SCAN", "starting_structure": "a measured one from the Crystallography Open Database"}, "values": {"has_imaginary_modes": false, "highest_frequency_cm-1": 3716, "optical_frequencies_at_gamma_cm-1": [112, 114, 121, 130, 153, 157, 163, 164, 168, 182, 186, 186, 188, 197, 217, 220, 226, 235, 237, 250, 253, 255, 264, 278, 288, 306, 321, 323, 329, 331, 331, 337, 351, 367, 384, 403, 408, 420, 430, 439, 445, 461, 468, 470, 472, 484, 489, 505, 540, 563, 570, 577, 579, 584, 603, 610, 611, 615, 617, 639, 689, 699, 704, 1671, 1678, 1720, 1725, 3626, 3628, 3636, 3643, 3657, 3665, 3667, 3668], "highest_longitudinal_frequency_at_gamma_cm-1": 3716, "frequencies_at_zone_boundary_cm-1": {"q = (0, 0, 1) ≡ (0, 1, 0)": [58, 102, 108, 123, 128, 134, 140, 142, 155, 162, 163, 166, 168, 177, 181, 196, 200, 203, 220, 220, 238, 243, 277, 281, 282, 290, 301, 301, 313, 316, 341, 344, 347, 347, 350, 351, 359, 374, 375, 381, 383, 385, 406, 421, 438, 444, 453, 463, 469, 518, 557, 560, 563, 570, 584, 591, 591, 598, 608, 628, 629, 661, 681, 684, 691, 755, 1666, 1685, 1717, 1733, 3623, 3628, 3636, 3657, 3658, 3660, 3662, 3676], "q = (0, 1/2, 1/2)": [69, 98, 99, 102, 121, 121, 126, 138, 142, 153, 161, 165, 174, 175, 189, 197, 199, 210, 224, 230, 246, 253, 258, 259, 270, 304, 305, 312, 313, 315, 320, 327, 329, 333, 342, 361, 365, 370, 375, 380, 397, 423, 431, 435, 461, 465, 465, 466, 487, 490, 538, 545, 569, 569, 570, 571, 586, 606, 607, 625, 629, 666, 687, 691, 698, 712, 1670, 1690, 1721, 1729, 3624, 3628, 3640, 3658, 3660, 3662, 3668, 3671], "q = (1/2, 0, 1/2)": [72, 93, 95, 97, 120, 126, 131, 133, 140, 162, 168, 176, 191, 193, 196, 202, 205, 207, 217, 218, 226, 243, 252, 266, 276, 280, 307, 308, 312, 316, 332, 343, 343, 345, 350, 370, 373, 376, 379, 391, 391, 424, 429, 441, 450, 453, 456, 474, 481, 499, 500, 512, 522, 590, 591, 608, 610, 617, 619, 629, 637, 645, 672, 686, 702, 707, 1693, 1693, 1705, 1707, 3626, 3630, 3633, 3636, 3659, 3668, 3672, 3694], "q = (1/2, 1/2, 0)": [100, 100, 103, 103, 110, 110, 132, 132, 148, 148, 170, 170, 183, 183, 199, 199, 210, 210, 223, 223, 237, 237, 258, 258, 276, 276, 308, 308, 322, 322, 331, 331, 344, 344, 348, 348, 371, 371, 396, 396, 415, 415, 441, 441, 457, 457, 469, 469, 496, 496, 501, 501, 530, 530, 595, 595, 621, 621, 632, 632, 654, 654, 675, 675, 701, 701, 1693, 1693, 1704, 1704, 3627, 3627, 3635, 3635, 3661, 3661, 3687, 3687]}, "dispersion_cm-1": {"(ζ, 0, 0)": {"ζ = 0": [0, 0, 0, 112, 114, 121, 130, 153, 157, 164, 164, 168, 182, 185, 186, 188, 197, 217, 220, 226, 235, 237, 250, 253, 255, 264, 278, 292, 306, 321, 323, 331, 331, 337, 351, 367, 372, 384, 403, 408, 420, 430, 439, 457, 461, 468, 470, 472, 484, 489, 517, 540, 570, 577, 579, 581, 603, 610, 611, 615, 617, 639, 689, 690, 699, 704, 1671, 1678, 1720, 1725, 3626, 3628, 3636, 3643, 3657, 3665, 3667, 3716], "ζ = 1/2*": [81, 94, 98, 112, 115, 119, 127, 139, 153, 155, 159, 165, 177, 183, 202, 205, 208, 209, 219, 239, 239, 242, 243, 260, 260, 290, 303, 308, 312, 316, 317, 338, 341, 353, 356, 357, 363, 372, 384, 414, 416, 418, 428, 432, 444, 461, 469, 472, 480, 485, 513, 528, 539, 543, 598, 598, 603, 614, 631, 638, 647, 648, 663, 687, 695, 714, 1692, 1693, 1704, 1704, 3625, 3631, 3632, 3636, 3659, 3668, 3671, 3703], "ζ = 1": [58, 102, 108, 123, 128, 134, 140, 142, 155, 162, 163, 166, 168, 177, 181, 196, 200, 203, 220, 220, 238, 243, 277, 281, 282, 290, 301, 301, 313, 316, 341, 344, 347, 347, 350, 351, 359, 374, 375, 381, 383, 385, 406, 421, 438, 444, 453, 463, 469, 518, 557, 560, 563, 570, 584, 591, 591, 598, 608, 628, 629, 661, 681, 684, 691, 755, 1666, 1685, 1717, 1733, 3623, 3628, 3636, 3657, 3658, 3660, 3662, 3676]}, "(0, ζ, 0)": {"ζ = 0": [0, 0, 0, 112, 114, 121, 134, 153, 157, 163, 164, 168, 182, 185, 186, 188, 197, 217, 220, 226, 235, 242, 250, 253, 264, 273, 278, 288, 306, 321, 323, 329, 331, 334, 337, 351, 367, 403, 408, 420, 428, 430, 439, 445, 468, 470, 472, 484, 489, 505, 522, 540, 563, 570, 577, 579, 584, 603, 611, 615, 617, 639, 689, 699, 704, 749, 1671, 1678, 1724, 1725, 3628, 3630, 3636, 3643, 3657, 3665, 3667, 3668], "ζ = 1/2*": [65, 73, 97, 98, 112, 123, 136, 156, 158, 160, 162, 166, 172, 181, 191, 194, 199, 205, 215, 221, 241, 241, 268, 269, 272, 275, 285, 311, 314, 315, 323, 328, 334, 335, 353, 356, 361, 390, 392, 399, 409, 423, 426, 448, 451, 451, 455, 466, 478, 501, 530, 562, 562, 565, 575, 587, 587, 613, 618, 619, 624, 660, 684, 684, 695, 752, 1668, 1683, 1719, 1730, 3624, 3630, 3634, 3652, 3658, 3661, 3666, 3672], "ζ = 1": [58, 102, 108, 123, 128, 134, 140, 142, 155, 162, 163, 166, 168, 177, 181, 196, 200, 203, 220, 220, 238, 243, 277, 281, 282, 290, 301, 301, 313, 316, 341, 344, 347, 347, 350, 351, 359, 374, 375, 381, 383, 385, 406, 421, 438, 444, 453, 463, 469, 518, 557, 560, 563, 570, 584, 591, 591, 598, 608, 628, 629, 661, 681, 684, 691, 755, 1666, 1685, 1717, 1733, 3623, 3628, 3636, 3657, 3658, 3660, 3662, 3676]}, "(0, 0, ζ)": {"ζ = 0": [0, 0, 0, 112, 114, 121, 130, 153, 157, 163, 164, 168, 182, 185, 188, 195, 197, 217, 220, 226, 237, 238, 253, 255, 264, 278, 288, 292, 306, 321, 323, 329, 331, 331, 337, 352, 367, 384, 403, 418, 420, 430, 439, 445, 461, 470, 471, 472, 484, 489, 505, 540, 563, 570, 579, 584, 584, 603, 610, 615, 617, 639, 689, 699, 704, 709, 1671, 1699, 1720, 1725, 3626, 3628, 3643, 3657, 3663, 3665, 3667, 3668], "ζ = 1/2*": [89, 99, 100, 100, 101, 130, 133, 137, 142, 145, 156, 168, 172, 178, 187, 198, 200, 207, 219, 239, 240, 258, 268, 273, 273, 277, 292, 296, 318, 325, 326, 330, 330, 335, 349, 350, 358, 362, 377, 387, 390, 435, 438, 440, 455, 459, 460, 465, 475, 505, 513, 567, 569, 570, 577, 580, 587, 593, 605, 622, 628, 680, 692, 694, 695, 698, 1670, 1691, 1719, 1730, 3624, 3629, 3640, 3657, 3662, 3664, 3665, 3672], "ζ = 1": [58, 102, 108, 123, 128, 134, 140, 142, 155, 162, 163, 166, 168, 177, 181, 196, 200, 203, 220, 220, 238, 243, 277, 281, 282, 290, 301, 301, 313, 316, 341, 344, 347, 347, 350, 351, 359, 374, 375, 381, 383, 385, 406, 421, 438, 444, 453, 463, 469, 518, 557, 560, 563, 570, 584, 591, 591, 598, 608, 628, 629, 661, 681, 684, 691, 755, 1666, 1685, 1717, 1733, 3623, 3628, 3636, 3657, 3658, 3660, 3662, 3676]}}, "density_of_states": {"bin_width_cm-1": 200, "percent_of_modes": [20, 31, 21, 13, 0, 0, 0, 0, 5, 0, 0, 0, 0, 0, 0, 0, 0, 0, 10]}, "mean_frequency_cm-1": 768, "mean_frequency_by_element_cm-1": {"Mg": 338, "Al": 459, "O": 399, "H": 1682, "F": 331}, "debye_temperature_of_the_mean_frequency_K": 1473, "widest_gap_cm-1": 1890, "branch_groups": [{"branches": 66, "range_cm-1": [0, 755], "kinetic_energy_percent": {"F": 45, "H": 19, "O": 17}}, {"branches": 4, "range_cm-1": [1666, 1733], "kinetic_energy_percent": {"H": 93}}, {"branches": 8, "range_cm-1": [3623, 3716], "kinetic_energy_percent": {"H": 94}}], "zero_point_energy_meV_per_atom": 142.8, "vibrational_free_energy_meV_per_atom": {"50 K": 143, "100 K": 142, "200 K": 135, "298 K": 122, "600 K": 52, "1000 K": -88}, "vibrational_entropy_J_per_K_mol_atoms": {"50 K": 0.7, "100 K": 3.3, "200 K": 9.6, "298 K": 15.4, "600 K": 28.2, "1000 K": 38.9}, "isochoric_heat_capacity_J_per_K_mol_atoms": {"50 K": 1.9, "100 K": 6.0, "200 K": 12.6, "298 K": 16.1, "600 K": 20.0, "1000 K": 21.7}, "isochoric_specific_heat_at_298_K_J_per_g_K": 1.15, "mean_on_site_force_constant_N_per_m": {"Mg": 193, "Al": 391, "O": 605, "H": 284, "F": 152}, "rms_displacement_along_one_axis_at_298_K_Å": {"Mg": 0.085, "Al": 0.071, "O": 0.129, "H": 0.188, "F": 0.1}, "rms_displacement_along_one_axis_at_0_K_Å": {"Mg": 0.052, "Al": 0.044, "O": 0.074, "H": 0.152, "F": 0.06}, "rms_displacement_by_axis_at_298_K_Å": {"Mg": {"a": 0.077, "b": 0.084, "c": 0.092}, "Al": {"a": 0.065, "b": 0.069, "c": 0.078}, "O": {"a": 0.113, "b": 0.164, "c": 0.102}, "H": {"a": 0.151, "b": 0.232, "c": 0.171}, "F": {"a": 0.089, "b": 0.102, "c": 0.108}}}, "ground_state": {"method": "r²SCAN", "program": "dft", "energy_above_hull_meV_per_atom": 0, "magnetic_order": "none"}, "notes_on_the_results": {"notes": ["The zone's boundary is listed only where a wave doubles the cell. The softest mode there has 63% of its kinetic energy on F, 17% on Mg and 17% on O."]}, "run_times": {"this_property": ["r²SCAN single point (26 atoms, 4×4×4 k-mesh): 18 s on 4 vCPUs (AMD EPYC).", "r²SCAN single point, 102 runs: from 8 s (26 atoms, 4×4×4 k-mesh) to 23 s (52 atoms, 32 k-points) on 16 vCPUs (AMD EPYC), summing to 27 min.", "r²SCAN DFPT permittivity and Born charges with their ground state (26 atoms, 48 k-points, further k-points of its own for the field's response): 11 s on 16 vCPUs (AMD EPYC).", "phonopy, phonon spectrum and thermal properties from given force constants (26 atoms): 10 s on 4 vCPUs (AMD EPYC).", "phonopy, phonon density of states from given force constants (26 atoms): 5 s on 4 vCPUs (AMD EPYC).", "phonopy, phonon dispersion from given force constants (26 atoms): 2 s on 4 vCPUs (AMD EPYC).", "Together these used 7.3 vCPU-hours."]}}